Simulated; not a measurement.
{"formula": "NbWMo", "space_group": "Fmm2", "property": "optical response and colour of a metal", "method": {"name": "r²SCAN", "program": "dft", "known_error": "In our tests on 21 metals, its reflectance near 633 nm missed the measured one by 4 percentage points in the median, but by 19 to 28 in copper, TiN and AuAl₂, and in an earlier test by 38 in VN."}, "notes": ["The spectrum is that of independent particles, without local fields or spin–orbit coupling. The free electrons' damping isn't calculated, but taken as 0.1 eV. The transitions between bands are smeared by 0.1 eV, and their lifetimes, which would smooth peaks and dips, are left out.", "A reflectance is a flat surface's at normal incidence, and the colour is that of its mirror reflection in daylight. They and ε are means over polarisations. The film is free-standing and has that mean ε, and the sunlight is AM1.5G. The sphere is far smaller than the wavelength, and a value for a range is a mean over photon energy.", "The lowest plasmon is taken as the first energy at which ε₁ rises through zero with an ε₂ under 2, or under 5 if that zero is sharp. The strongest peak of energy loss can lie far higher. Over 8 eV ε₁ often grazes zero, so the plasmon can be many eV wide, and another zero could have counted. Its energy hasn't been tested against measurement."], "caution": "The crystal's structure or ground state is in some doubt; see the notes after the results.", "structure": {"cell": {"a": 3.196, "b": 4.539, "c": 13.573}, "sites": [["Nb", "4a", 0, 0, 0], ["W", "4a", 0, 0, 0.3298], ["Mo", "4a", 0, 0, 0.6693]], "relaxed_in": "r²SCAN", "starting_structure": "a calculated one from the Materials Project"}, "values": {"unscreened_plasma_energy_of_free_electrons_eV": 7.49, "least_unscreened_plasma_energy_over_polarisations_eV": 7.16, "polarisation_of_plasmon_and_onset": "none, as they are those of the mean ε", "lowest_plasmon_eV": 10.87, "interband_onset_eV": null, "reflectance_percent": {"450 nm": 59, "550 nm": 57, "633 nm": 61, "650 nm": 61}, "permittivity_at_633_nm": {"ε1": -4.0, "ε2": 26}, "interband_ε2": {"0.5 eV": 52, "0.75 eV": 45, "1 eV": 34, "1.25 eV": 34, "1.5 eV": 31, "2 eV": 25, "3 eV": 20, "5 eV": 23}, "plasmonic_quality_−ε1/ε2_at_633_nm": 0.15, "colour_CIELAB": {"L*": 81, "a*": 2, "b*": 0, "C*": 2}, "sunlight_absorbed_by_an_opaque_piece_percent": 33, "daylight_through_a_10_nm_film_percent": 17, "width_of_hyperbolic_range_eV": 0.0, "absorption_of_a_small_sphere_in_water_um2_per_um3": {"400 to 700 nm": 11, "700 to 1350 nm": 3.8}, "mean_interband_ε2_from_800_to_2500_nm": 39}, "ground_state": {"method": "r²SCAN", "program": "dft", "energy_above_hull_meV_per_atom": 48, "magnetic_order": "none"}, "notes_on_the_results": {"notes": ["The free electrons' plasma energy is 7.49 eV (7.7 along a, 7.6 along b and 7.2 along c). The mean ε₁ first rises through zero at 2.30 eV, but with an ε₂ of 25 that is too damped to count as a plasmon. The lowest zero that is sharp, or has little loss, is the plasmon at 10.87 eV.", "Up to 8 eV, the mean ε₂ of the transitions between bands has a local peak of 23 at 4.8 eV. It is already over 1 at 0.3 eV, the lowest energy that is looked at, so no onset is given. A clear window, in which it stays under 1 just above the plasmon, is looked for only where the plasmon lies under 5 eV.", "The absorption of a small sphere of it in water has no strong, clear peak between 0.5 and 5 eV, but rises to 23 μm² per μm³ by 5 eV. The sphere's plasmon needs ε₁ near −3.5 and a small ε₂.", "From 4.22 eV to 4.61 eV, ε₁ is negative for one polarisation and positive for another, and that is the widest of several such stretches. But to count as hyperbolic it has to be larger in size than ε₂ in both, and no such range is 0.05 eV wide. Within that stretch it comes nearest at 4.44 eV, where ε is −0.47 + 19i along a, 1.7 + 21i along b and 0.67 + 22i along c.", "The remaining notes are on the crystal's structure and ground state.", "Another structure of this formula, one from Alexandria in space group I4mm, lies 33 meV per atom below the crystal."]}, "run_times": {"this_property": ["r²SCAN single point with independent-particle optics (3 atoms, 1,500 k-points, 53 bands, k·p interpolation between the k-points): 91 s on 4 vCPUs (AMD EPYC)."]}}